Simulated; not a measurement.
{"formula": "SrGa3Al4", "space_group": "P4/mmm", "property": "Bader charges", "method": {"name": "r²SCAN, with Bader's analysis of the density", "program": "our DFT code", "known_error": "In our tests on over 100 crystals, our DFT code's and VASP's mean charges of an element differed by 0.01 e in the median, and by about 0.3 e at most, in perchlorates, where our DFT code's match a calculation with all the electrons."}, "notes": ["Sites are numbered by element in the order of the structure's list, and are given only where an element's atoms differ by 0.05 e or more.", "A Bader charge is not an oxidation state: in a salt it's usually smaller, and in an alloy it also counts how the atoms share the space.", "Our own script averages the atoms' charges, and gives any maximum of the density on a bond between two like atoms of a non-metal or metalloid to those atoms.", "Electrons between the atoms, as in an electride, count as an atom's unless the density has a maximum there."], "structure": {"cell": {"a": 4.496, "c": 7.976}, "sites": [["Sr", "1a", 0, 0, 0], ["Ga", "1b", 0, 0, 0.5], ["Ga", "2h", 0.5, 0.5, 0.1586], ["Al", "4i", 0, 0.5, 0.3276]], "relaxed_in": "r²SCAN", "starting_structure": "a calculated one from the Alexandria database"}, "values": {"mean_charges_e": {"Sr": 1.36, "Ga": -1.75, "Al": 0.97}, "charges_of_unlike_sites_e": {"Ga1": -2.0, "Ga2": -1.62}, "mean_basin_volumes_Å3": {"Sr": 19.4, "Ga": 28.6, "Al": 14.1}}, "ground_state": {"method": "r²SCAN", "program": "our DFT code", "energy_above_hull_meV_per_atom": 46, "magnetic_order": "none"}, "run_times": {"this_property": ["Our DFT code, r²SCAN single point with Bader charges (8 atoms, 512 k-points): 17 s on 4 vCPUs (AMD EPYC)."]}}